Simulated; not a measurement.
{"formula": "Na2GaAlO4", "space_group": "I-4", "property": "band gap", "method": {"name": "HSE06, without phonons or spin–orbit coupling, but for the values that name the coupling", "program": "dft", "known_error": "In our tests on crystals other than halides to which it gave 4 to 6 eV, HSE06 missed 14 measured band gaps by 0.4 eV on average, nearly always too narrow, and 28 edges of absorption by as much, either way."}, "notes": ["Coordinates of k are in the reciprocal axes of the conventional cell."], "structure": {"cell": {"a": 5.093, "c": 7.699}, "sites": [["Na", "2a", 0, 0, 0], ["Na", "2c", 0, 0.5, 0.25], ["Ga", "2b", 0, 0, 0.5], ["Al", "2d", 0, 0.5, 0.75], ["O", "8g", 0.1658, 0.2574, 0.6282]], "relaxed_in": "r²SCAN", "starting_structure": "a calculated one from the Alexandria database"}, "values": {"band_gap_eV": 5.28, "gap_type": "indirect", "valence_top_at": "zone-boundary point k = (0.5, 0, 0.5)", "conduction_bottom_at": "Γ", "least_direct_gap_eV": 5.42, "least_direct_gap_at": "Γ", "band_gap_with_spin_orbit_eV": 5.28}, "ground_state": {"method": "r²SCAN", "program": "dft", "energy_above_hull_meV_per_atom": 13, "band_gap_eV": 4.21, "magnetic_order": "none"}, "notes_on_the_results": {"notes": ["Spin–orbit coupling doesn't change the gap in r²SCAN on this structure, and so is taken not to change HSE06's."]}, "run_times": {"this_property": ["HSE06 single point with band energies (8 atoms, 4×4×4 k-mesh, bands at 1 k-point): 8 s on 16 vCPUs (Intel Xeon).", "r²SCAN+SOC single point with band energies (8 atoms, 5×5×5 k-mesh, with a search for the band edges over many further k-points): 10 s on 16 vCPUs (Intel Xeon).", "Together these used 4.8 vCPU-minutes.", "Of these, the runs added for a study of the band edges with spin–orbit coupling (methods run: r²SCAN+SOC) used 2.7 vCPU-minutes.", "A calculation may also rest on runs that weren't added for it."]}}